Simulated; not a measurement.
{"formula": "Ni2CrSe3", "space_group": "P2_1/m", "property": "band gap", "method": {"name": "HSE06, without phonons or spin–orbit coupling", "program": "dft", "known_error": "In our tests HSE06 left no gap in two magnets that are measured to have one of about 1 eV or more."}, "notes": ["The calculation keeps the crystal's symmetry, so it could miss a gap that needs orbitals or charges to order, or atoms to pair.", "The remaining notes are on the crystal's structure and ground state.", "Without a U, r²SCAN+rVV10 can turn an insulating sulfide or selenide with moments into a metal, as r²SCAN did GaV₄S₈ in our tests, though most such metals had no gap in HSE06 either.", "r²SCAN+rVV10 can give a metal moments that are too large, or that the real one lacks, and can choose the wrong order."], "values": {"band_gap_eV": 0.0}, "structure": {"cell": {"a": 6.792, "b": 3.53, "c": 9.501, "beta": 102.56}, "sites": [["Ni", "2e", 0.0556, 0.25, 0.4235], ["Ni", "2e", 0.5893, 0.25, 0.0846], ["Cr", "2e", 0.2267, 0.25, 0.7069], ["Se", "2e", 0.5771, 0.25, 0.8317], ["Se", "2e", 0.7215, 0.25, 0.4877], ["Se", "2e", 0.9406, 0.25, 0.1759]], "relaxed_in": "r²SCAN+rVV10", "starting_structure": "a calculated one from the Alexandria database"}, "ground_state": {"method": "r²SCAN+rVV10", "program": "dft", "energy_above_hull_meV_per_atom": 100, "band_gap_eV": 0.0, "magnetic_order": "antiferromagnetic"}, "run_times": {"this_property": ["HSE06 single point with band energies, 2 runs (24 atoms, 42 k-points, bands at 10 k-points, spin-polarised): 2.4 to 3.4 min each on 32 vCPUs (AMD EPYC).", "PBEsol+U single point, 4 runs (24 atoms, 8 k-points, spin-polarised): 21 to 42 s each on 4 vCPUs (Intel Xeon), summing to 1.9 min.", "PBEsol+U search for the lowest filling of the orbitals (24 atoms, 8 k-points, spin-polarised, light settings): 94 s on 4 vCPUs (Intel Xeon).", "Together these used 3.3 vCPU-hours."]}}